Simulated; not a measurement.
{"step": "RhF6* + Si* → RhF5* + SiF*", "face": "MnP-type RhSi(011)", "about": "Part of a network of reactions for the thermal atomic layer deposition of RhSi on itself. The slab was cut from the crystal at rev-vdW-DF2's lattice (a = 5.570, b = 3.107, c = 6.393 Å), and is 7.0 Å thick, with its lowest 50% of atoms held and Si outermost. In rev-vdW-DF2 it had the lowest surface energy of 38 endings of 9 low-index faces that aren't polar, each in its smallest cell, at chemical potentials midway between those of the film's equilibria with its two neighbouring solids. In rev-vdW-DF2's tests of this slab with Cl, CO and an adatom, a finer k-mesh than the energies' moved an energy of adsorption by up to 0.02 eV (1.2%), and more held layers by 0.05 eV (3.8%), where the percentages are of those energies' mean size. The film is taken to be this form of the crystal, though it may grow in another, or be amorphous.", "method": "Plane-wave PAW DFT in our DFT code. rev-vdW-DF2 made the structures and vibrations, from starts that learned potentials proposed, and r²SCAN+rVV10, optB88-vdW and RPBE are single points on those structures. optB88-vdW is close kin to rev-vdW-DF2, so their agreement shows little, and RPBE has no dispersion, so it binds large fragments too weakly. A star marks what is adsorbed. Each fragment is alone in its cell on a clean face, where a film that grows is crowded and rough. Energies are electronic, with no zero-point energy unless they say so. The slab is Rh48Si48, with its lowest 48 atoms held, in a cell of 1.58 nm² by 25 Å, with a dipole correction. Its k-mesh is 2×2 shifted for structures and 2×2 shifted for energies, which are extrapolated from a Gaussian smearing of 0.2 eV. Each energy had a search for lower electronic states. rev-vdW-DF2's also tested for a magnet, and the other methods have spin only where it found one. Wavenumbers are with the slab held still, so by the reduced mass the stretch of a bond to one of its atoms is too low, by up to about half where that atom is much the lighter. Reactants and products are each at their lowest found, and apart, from runs that aren't among those timed here. For a metal complex that any cycle doses, a whole silane, H2, O2, O3 and N2O, that is only among the forms in which it lands from the gas. Atoms count as bonded within 1.22 times the sum of their covalent radii plus 0.1 Å, and hollows of different stacking aren't told apart.", "search": "The learned potential PET-MAD began 36 scans and 80 guesses with the bonds half made, and refined the lowest, which it also tried at 24 other places. Another learned potential climbed from 32 copies of the lowest tops. DFT tried 1 of the lowest paths, and a lower one may exist. Moves between sites and conformers are taken to be faster than the step. One calculator jumped between all these structures, which is the likely cause of any warning on its trajectory's energy.", "known_errors": ["Against 15 barriers of small molecules on Ru, Rh, Ir and NiAl, derived from measurements (three are those of functionals that match molecular beams, one of them RPBE), the mean absolute error was 0.41 eV (46% of the mean size) in rev-vdW-DF2, 0.50 (55%) in r²SCAN+rVV10, 0.35 (39%) in optB88-vdW and 0.16 (18%) in RPBE. On average rev-vdW-DF2 put the 7 from the gas 0.56 eV (77%) too low, the 5 splittings on the surface 0.29 eV (31%) too low and the 3 recombinations 0.28 eV (22%) too high. In rev-vdW-DF2, 29 differences between them of over 0.2 eV (0.87 on average) were 58% off, and 86% had the right sign. So rev-vdW-DF2 missed our pass mark (0.2 eV and 25%, with differences under 50% off and 85% right in sign). RPBE met it. Trends between faces are barely tested. No measured case had a halogen, a precursor or a large ligand, or was on Mo or a silicide.", "In all 26 whole reactions that were checked against tabulated enthalpies (of metal halides, carbonyls and RuO₄), all four methods put the way from the gaseous precursor to the film too far uphill, by a mean 1.6 to 1.9 eV a molecule (47% to 57% of the mean size). Their spread doesn't show this error, and how it's shared among the steps is unknown.", "A random 162 steps were searched again on PET-MAD alone, about three times as hard and from another seed. In rev-vdW-DF2 its top was over 0.1 eV lower (about 14% of a typical barrier) in 24, and that much higher in 11. Only 10 of the lower ones were converged saddles that lead to the products, and those were at most 0.5 eV lower.", "As a test of the program alone, VASP made r²SCAN+rVV10 single points on the same structures for 1099 steps of smaller fragments without spin. Its barriers differed from our DFT code's by a mean 0.004 eV (0.6% of their mean size), and by at most 0.03."], "outcome": "On the lowest proposed path DFT couldn't converge this step's saddle, so the barrier is only an estimate, which may be too high or too low. The top is no stationary point: DFT relaxed it with its reacting coordinates held where PET-MAD's path was highest, and with springs on any other bond within the adsorbate that was about to part. ", "reaction_energy_eV": {"rev-vdW-DF2": -2.44, "r²SCAN+rVV10": -2.67, "optB88-vdW": -2.39, "RPBE": -2.11, "range": "0.56 eV, 23% of their mean size (0.28 eV without RPBE)", "signs": "agree"}, "in_rev-vdW-DF2": {"apart": {"RhF6*": "F to 1 Si (×2); F to 1 Rh", "Si*": "Si to 4 Rh and 2 Si", "RhF5*": "Rh to 1 Rh and 2 Si; F to 1 Si (×2); F to 1 Rh", "SiF*": "Si to 3 Rh and 2 Si"}, "at_the_top": {"bonds_to_the_slab_Å": {"F2–Si(s)": [1.66], "F6–Si(s)": [1.66], "Si8–Rh(s)": [2.4, 2.62, 2.63], "Si8–Si(s)": [2.58, 2.69]}, "own_bonds_Å": {"Rh1–F2": 2.19, "Rh1–F3": 1.93, "Rh1–F4": 1.87, "Rh1–F5": 1.98, "Rh1–F6": 2.21, "Rh1–F7": 1.87}, "bader_charge_e": -1.54, "bader_charges_e": {"Rh1": 1.69, "F2": -0.82, "F3": -0.58, "F4": -0.48, "F5": -0.61, "F6": -0.82, "F7": -0.48, "Si8": 0.57}, "work_function_eV": {"clean": 4.84, "with_it": 6.53}, "d_band_centre_of_the_bonded_atoms_when_clean_eV": -2.07, "moment_of_the_cell_μB": 0.55, "largest_move_of_a_slab_atom_Å": 0.17, "wavenumbers_cm-1": "87i 48 57 73 82 137 142 155 158 167 174 193 206 211 234 260 267 271 440 509 566 576 597 627"}}, "notes": ["RhF6* is taken as it lands from the gas, with no full bond from its Rh to the slab. A form with one may be much lower, and may be the one in which it lands on another face.", "In r²SCAN+rVV10 the top lies below the reactants or the products, so the barrier is only the rise to the higher of those."], "notes_on_the_results": {"doubts": ["The minimum just before the top, with the reactants side by side, lies 0.16 eV below them apart, so the barrier from there is that much higher."]}, "run_times": ["a search for a fragment's poses with the learned potential PET-MAD (103 atoms): 1,405 s on 16 vCPUs (AMD EPYC).", "a search for a step's saddles with the learned potential PET-MAD (104 atoms): 3,091 s on 16 vCPUs (AMD EPYC).", "rev-vdW-DF2 search for a saddle and its ends in our DFT code, with the learned potential PET-MAD choosing the steps, 2 runs (104 atoms): 1,794 to 7,177 s each on 16 vCPUs (AMD EPYC).", "rev-vdW-DF2 relaxation of a slab in our DFT code (96 atoms): 34 s on 16 vCPUs (AMD EPYC).", "rev-vdW-DF2 single point on a slab in our DFT code, with a search for lower electronic states, 3 runs (96 to 104 atoms): 30 to 413 s each on 16 vCPUs (AMD EPYC).", "r²SCAN+rVV10 single point on a slab in our DFT code, with a search for lower electronic states, 2 runs (96 to 104 atoms): 138 to 687 s each on 16 vCPUs (AMD EPYC).", "optB88-vdW single point on a slab in our DFT code, with a search for lower electronic states, 2 runs (96 to 104 atoms): 26 to 426 s each on 16 vCPUs (AMD EPYC, Intel Xeon).", "RPBE single point on a slab in our DFT code, with a search for lower electronic states, 2 runs (96 to 104 atoms): 19 to 270 s each on 16 vCPUs (AMD EPYC).", "searches for saddles and their ends with a learned potential, and not DFT (104 atoms): 34 s on one shared H100.", "rev-vdW-DF2 force constants of an adsorbate by finite differences in our DFT code, 2 runs (104 atoms): 852 to 888 s each on 16 vCPUs (AMD EPYC)."]}